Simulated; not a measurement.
{"formula": "Rb2Zr(PO4)2", "space_group": "P-3", "property": "refractive index and optical absorption", "method": {"name": "r²SCAN by independent particles, moved to HSE06's gap, without excitons, local fields, phonons or spin–orbit coupling", "program": "dft", "known_error": "In our tests on 54 crystals with direct gaps over 1.2 eV, it missed the refractive index measured below the gap by 3% on average, while Abbe numbers were about a quarter too high, and absorption near the edge was often only half the measured."}, "notes": ["The onsets share the error of HSE06's gap. In our tests on 19 crystals other than halides to which it gave over 6 eV, HSE06 missed the measured gap, mostly an edge of absorption, by 0.65 eV on average, and was usually too narrow.", "The remaining notes are on the crystal's structure and ground state.", "The gap in r²SCAN is typically 20 to 30% too narrow, by our tests."], "structure": {"cell": {"a": 5.303, "c": 9.234}, "sites": [["Rb", "2d", "1/3", "2/3", 0.3454], ["Zr", "1a", 0, 0, 0], ["P", "2d", "1/3", "2/3", 0.8116], ["O", "2d", "1/3", "2/3", 0.6479], ["O", "6g", 0.1117, 0.3608, 0.8695]], "relaxed_in": "r²SCAN", "starting_structure": "a calculated one, made by putting other elements into a structure from the Materials Project or the Crystallography Open Database and relaxing it with the learned potential PET-OMat"}, "values": {"refractive_index_at_long_wavelengths": 1.59, "electronic_permittivity": 2.53, "refractive_index_at_589_nm": 1.61, "refractive_index_at_589_nm_by_polarisation": {"across c": 1.61, "along c": 1.6}, "birefringence_at_long_wavelengths": 0.006, "birefringence_at_589_nm": 0.007, "abbe_number": 53, "onset_of_direct_absorption_at_1_per_μm_eV": 6.49, "onset_above_band_gap_eV": 0.1, "onset_of_direct_absorption_at_10_per_μm_eV": 6.56, "direct_absorption_at_589_nm_per_μm": 0, "efficiency_of_an_ideal_solar_cell_0.5_μm_thick_by_direct_absorption_percent": 0.0}, "ground_state": {"method": "r²SCAN", "program": "dft", "energy_above_hull_meV_per_atom": 0, "magnetic_order": "none"}, "notes_on_the_results": {"notes": ["Every transition is moved up by 1.19 eV, which makes the least direct gap 6.41 eV, as in HSE06. The band gap in HSE06 is 6.38 eV, and without phonons nothing is absorbed between the two.", "The transition across r²SCAN's least direct gap, at A, is forbidden or nearly so: its Kane energy 2|p|²/m is under 0.01 eV. The first transition at that point whose mean Kane energy is 1 eV or more lies 0.16 eV higher.", "The polarisations' onsets lie close together: their spread, from where one reaches 1 per μm to where all do, is 0.01 eV.", "Up to 13 eV, the mean ε₂, smoothed by 0.1 eV, has peaks of 3.0 at 7.1 eV, 1.5 at 8.7 eV and 2.6 at 11.2 eV."]}, "run_times": {"this_property": ["HSE06 single point with band energies (13 atoms, 32 k-points, bands at 1 k-point): 9 s on 16 vCPUs (AMD EPYC).", "r²SCAN single point with independent-particle optics (13 atoms, 75 k-points, 95 bands, k·p interpolation between the k-points): 24 s on 4 vCPUs (Intel Xeon).", "r²SCAN single point with independent-particle optics (13 atoms, 75 k-points, 1 k-point for the optics, 33 empty bands): 19 s on 4 vCPUs (Intel Xeon).", "Together these used 5.3 vCPU-minutes."]}}